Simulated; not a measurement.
{"formula": "LaBi3", "space_group": "I4/mmm", "property": "plasma frequency and Fermi velocity", "method": {"name": "r²SCAN+rVV10", "program": "The DFT code and BoltzTraP2 26.3.1", "known_error": "In our tests on 28 metals, its plasma frequencies missed the measured ones by 13% in the median and were mostly too high, most of all in the magnets Fe and FeSn, at 1.7 and 2.6 times the measured."}, "notes": ["BoltzTraP2 interpolated the bands from 380 irreducible k-points. The sums over the Fermi surface are at 300 K, without spin–orbit coupling. The plasma frequency is Drude's, unscreened. All electrons are taken to have one mean free path λ, which isn't calculated. Correlations that make electrons heavier are left out."], "caution": "The crystal's structure or ground state is in some doubt; see the notes after the results.", "structure": {"cell": {"a": 4.712, "c": 11.209}, "sites": [["La", "2a", 0, 0, 0], ["Bi", "2b", 0, 0, 0.5], ["Bi", "4d", 0, 0.5, 0.25]], "relaxed_in": "r²SCAN+rVV10", "starting_structure": "a calculated one from the Alexandria database"}, "values": {"plasma_frequency_eV": 6.33, "rms_fermi_velocity_1e5_m_per_s": 8.54, "resistivity_times_mean_free_path_1e-16_ohm_m2": 11.5, "lowest_plasma_frequency_eV": 5.21, "highest_plasma_frequency_eV": 6.82, "resistivity_times_mean_free_path_along_best_axis_1e-16_ohm_m2": 10.5, "resistivity_times_mean_free_path_along_worst_axis_1e-16_ohm_m2": 14.0}, "ground_state": {"method": "r²SCAN+rVV10", "program": "dft", "energy_above_hull_meV_per_atom": 56, "magnetic_order": "none"}, "notes_on_the_results": {"notes": ["The plasma frequency is 6.82 eV in the ab plane and 5.21 along c, with a root mean square of 6.33. On their own k-mesh, these sums have 0.65 states per eV and atom at the Fermi level.", "The resistivity times λ is 10.5 × 10⁻¹⁶ Ω m² in the ab plane and 14.0 along c, with a harmonic mean of 11.5.", "The remaining notes are on the crystal's structure and ground state.", "Another structure of this formula, one from the Materials Project in space group Pm-3m, lies 28 meV per atom below the crystal."]}, "run_times": {"this_property": ["r²SCAN+rVV10 single point with band energies, 2 runs (4 atoms, 400 k-points): 10 s (bands at 66 k-points) and 14 s (bands at 153 k-points) on 4 vCPUs (Intel Xeon).", "r²SCAN+rVV10 single point with band energies, 3 runs (4 atoms, 400 k-points): from 5 s (bands at 380 k-points) to 9 s (bands at 320 k-points) on 16 vCPUs (AMD EPYC), summing to 19 s.", "BoltzTraP2, band interpolation and Boltzmann transport, 3 runs (4 atoms, 5 bands): from 7 s (66 irreducible k-points) to 9 s (153 irreducible k-points) on 4 vCPUs (AMD EPYC), summing to 24 s.", "Together these used 8.3 vCPU-minutes."]}}